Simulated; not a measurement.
{"film": "amorphous In–Ga–Zn oxide (In:Ga:Zn = 3:1:2)", "defect": "an added water molecule", "series": "Water molecules in amorphous In–Ga–Zn oxide (In:Ga:Zn = 3:1:2), from site to site", "method": "Plane-wave PAW DFT in our DFT code, at the one k-point (¼, ¼, ¼) and at the film's own fixed lattice. r²SCAN found the structures, with the middle of a smooth cutoff at 330 eV in the searches and then at 540 eV. HSE06, DD-PBE0 and HISS are single points at those structures, at 510 eV. DD-PBE0 has 1/ε∞ = 0.26 of exact exchange, by the film's calculated ε∞, and HISS is a double range-separated hybrid. An even number of electrons was relaxed without spin, and then tested for a lower magnetic state in r²SCAN, but not in the hybrids. \"HSE06, relaxed\" is no single point, but has each structure converged again in HSE06. At each charge DFT relaxed starting structures about the site. Where a first round of those gave a form of the wanted sort, with an even number of electrons, a learned potential proposed more. The lowest form of that sort was taken, which needn't be the lowest in the cell. Where hops were searched, it then settled, step by step, into any lower minimum that it reaches with its charge kept, either over less than 0.2 eV or, if that minimum is no hop away, by a way no higher than its lowest hop. The film wasn't annealed about it. Only the neutral molecule was searched, whole or split into two hydroxyls. For those, each H in turn was also tried on every O within 6 Å of the chosen one, so they needn't be neighbours. The first starts lay within about 3.5 Å of the chosen O, and were followed wherever they relaxed to. No dispersion correction was added, which would lower a molecule's energy in the film. Its turning and rattling are treated as harmonic vibrations, which is crude in a wide void. A formation energy counts from the free molecule at rest. The edges are from a 2×2×2 mesh through Γ. Electrons that spread over more than a quarter of the atoms are the band's, and give no value. Atoms' charges and spins, lengths and harmonic wavenumbers are r²SCAN's, the last with all but the defect's own atoms held. A free energy adds the ideal gases, those atoms' modes and an O₂'s spin states, less the chosen O's three modes for each O of the film that those atoms include or replace, and no other change in the film's vibrations or edges. To see whether the glass itself had relaxed, each of r²SCAN's forms was undone and relaxed, which can miss a gain. A form one hop away wasn't, and may include one. It's the end of a hop that was recorded, and others may end lower. In, Ga and Zn count as bonded to O, F or N within 2.65, 2.35 and 2.5 Å, and to Cl within 0.35 more. Two anions are bonded within 2.1 Å, or 2.3 with Cl. A metal's count of O leaves out an added O₂. Its bond to O is broken or made if it passes that length by 0.15 Å on both sides. Coordinates are in Å from the middle of the defect's anions, or from the O that has most of a lone hole, as are a form's distances to the chosen site and to other forms. The film's change leaves out any atom that is added or taken out, with its bonds.", "film's_making": "The film is modelled by 7 cubic, periodic and stoichiometric cells of 168 atoms, with no surface and no hydrogen of their own. A learned potential cooled each from a melt, at 10 K/ps from 1,900 to 700 K, at no pressure. 1 more of this film's cells was dropped for beginning to crystallise. r²SCAN relaxed the cells to zero pressure, though a cube keeps a shear stress of about 1 GPa, and aged them: it put a vacancy (neutral, and +2) or a proton at each O, or a hydride beside each metal atom, relaxed, undid that and relaxed again, and kept any form that was over 0.04 eV lower with no O–O or metal–metal bond. A wider search can still find lower ones. A sputtered or ALD film isn't made so, and its structure may differ.", "known_errors": "At 30 sites of ten such defects in three compositions, r²SCAN's search was repeated with up to twice the starts and other random shakes. Of their 55 forms, 51 kept their energy within 0.05 eV. The other four differed by 0.3 to 0.5 eV (20 to 35% of r²SCAN's mean gap), two each way, so a search can miss a lower form. In cells four times as large, relaxed again in r²SCAN at the lower cutoff and with no new search, 55 formation energies moved by 0.13 eV, and 39 levels by 0.12 (root mean squares; both about 9% of that gap). Those of charged added O, of two holes and of two trapped electrons moved by up to 0.5. At the same structures, 16 r²SCAN levels differed in VASP by 0.04 eV, and 47 formation energies by 0.08 (root mean squares; 3 and 6% of that gap).", "lab_check": "No energy or level of this defect in an amorphous film was compared with a measurement, so those and their trends with composition are unchecked. In crystals, the enthalpies of making Zn(OH)₂, GaOOH and In(OH)₃ from their metals' oxides and water vapour were compared with measured ones, at 298 K and with r²SCAN's harmonic modes. HSE06's were 20% off (0.14 eV for each H₂O; a root mean square), within our bar of 0.2 eV, DD-PBE0's 19%, HISS's 18% and r²SCAN's 6%. HSE06's changes between metals were off by 97% of the measured changes (0.2 eV), which misses our bar of 50%, mostly as it binds GaOOH's water too weakly. The other hybrids' were about as far off, and r²SCAN's by 25%.", "cell": {"atoms": "In36 Ga12 Zn24 O96", "side_Å": 12.87, "film's_density_g/cm³": 6.19}, "site": "cell 2, site 152, an O that was chosen beside its cell's widest void", "cell's_gap_eV": {"r²SCAN": 1.08, "HSE06": 2.16, "DD-PBE0": 2.94, "HISS": 3.06, "HSE06, relaxed": 2.2}, "charges": [{"charge": "0", "starting_structures": "171", "it_is": "two hydroxyls", "its_anions": [{"atom": "O", "its_metals_(and_how_many_O_each_has)": "Zn at 1.97 Å (4 O), Zn at 2.04 Å (4 O), In at 2.34 Å (6 O)", "Bader_charge_e": -1.29}, {"atom": "O", "its_metals_(and_how_many_O_each_has)": "Zn at 1.95 Å (4 O), Zn at 2.16 Å (5 O), In at 2.28 Å (5 O)", "Bader_charge_e": -1.27}], "hydrogen": [{"nearest_O_Å": 0.989, "next_O_Å": 1.8, "between_those_O_Å": 2.75, "nearest_O's_metals": "Zn at 1.95 Å (4 O), Zn at 2.16 Å (5 O), In at 2.28 Å (5 O)", "other_H_Å": 4.902, "Bader_charge_e": 0.61}, {"nearest_O_Å": 0.999, "next_O_Å": 1.78, "between_those_O_Å": 2.74, "nearest_O's_metals": "Zn at 1.97 Å (4 O), Zn at 2.04 Å (4 O), In at 2.34 Å (6 O)", "other_H_Å": 4.902, "Bader_charge_e": 0.62}], "from_the_chosen_site_Å": 1.81, "film's_change": {"furthest_move": "Zn by 1.97 Å", "move_over_0.5_Å": "1 Zn, 5 O, 2 In and 1 Ga", "bonds_broken": "3 In–O, 1 Ga–O and 3 Zn–O", "bonds_made": "3 Ga–O and 2 Zn–O"}, "atoms_within_3.5_Å_xyz": "Zn 0.41 0.34 1.64; O -1.42 -0.05 1.29; Zn -0.55 -0.38 -2.15; H -1.42 1.68 -0.78; O 0.86 -1.78 -1.41; O -1.31 1.39 -1.73; O 1.31 -1.39 1.73; O 1.59 1.73 1.06; H 0.58 -2.06 1.67; Zn -0.70 -2.62 -0.65; O 1.78 1.36 -1.82; O -2.12 -1.43 -1.34; In -3.12 -0.21 0.05; In 2.52 -2.01 -0.10; O -0.97 -2.84 1.23; O -2.00 2.51 0.68; Ga 2.99 1.50 -0.35; Zn 0.25 2.62 -2.21", "its_own_atoms'_wavenumbers_cm⁻¹": [3268, 3069, 1129, 1127, 1018, 976, 460, 432, 363, 360, 289, 276], "formation_energy_eV": {"r²SCAN": -0.75, "HSE06": -0.39, "DD-PBE0": -0.4, "HISS": -0.29, "HSE06, relaxed": -0.34}, "to_add_for_a_free_energy_eV": {"against": "0.01 bar of H₂O"}, "lowest_form_of_the_other_sort": {"it_is": "a whole molecule", "its_anions": [{"atom": "O", "its_metals_(and_how_many_O_each_has)": "Zn at 2.33 Å (5 O), In at 2.39 Å (5 O)", "Bader_charge_e": -1.24}], "hydrogen": [{"nearest_O_Å": 0.971, "next_O_Å": 2.36, "between_those_O_Å": 3.03, "nearest_O's_metals": "Zn at 2.33 Å (5 O), In at 2.39 Å (5 O)", "other_H_Å": 1.572, "Bader_charge_e": 0.6}, {"nearest_O_Å": 1.028, "next_O_Å": 1.54, "between_those_O_Å": 2.56, "nearest_O's_metals": "Zn at 2.33 Å (5 O), In at 2.39 Å (5 O)", "other_H_Å": 1.572, "Bader_charge_e": 0.64}], "from_the_chosen_site_Å": 3.0, "film's_change": {"furthest_move": "O by 1.07 Å", "move_over_0.5_Å": "4 O and 1 In", "bonds_broken": "3 In–O and 1 Zn–O", "bonds_made": "1 Ga–O"}, "atoms_within_3.5_Å_xyz": "O 0.00 0.00 0.00; H -0.32 0.89 -0.21; H -0.83 -0.59 -0.11; Zn 0.41 0.17 2.28; In 1.38 -0.70 -1.82; O -2.19 -1.26 -0.44; O 1.33 -2.36 -0.55; O 2.24 1.09 -1.30; O -1.58 -0.19 2.37; O 1.48 1.80 1.91; O -2.59 1.52 -0.37; O -0.26 -0.47 -3.04; O 0.51 -1.76 2.57; Zn -1.93 -1.04 -2.34; O 0.09 3.18 -0.73; In -3.20 -0.08 0.97", "its_own_atoms'_wavenumbers_cm⁻¹": [3663, 2544, 1628, 1169, 762, 573, 312, 257, 226], "formation_energy_eV": {"r²SCAN": -0.62, "HSE06": -0.26, "DD-PBE0": -0.27, "HISS": -0.24, "HSE06, relaxed": -0.23}, "to_add_for_a_free_energy_eV": {"against": "0.01 bar of H₂O", "100 °C": 0.84}}}], "two_hydroxyls_over_the_whole_molecule_eV": {"r²SCAN": -0.14, "HSE06": -0.13, "DD-PBE0": -0.13, "HISS": -0.05, "HSE06, relaxed": -0.11}, "notes": ["In the form of the other sort, the film doesn't go back once the defect is undone, but in r²SCAN stays 0.12 eV over where it began."], "note_on_the_runs": "A run of rough relaxations has up to four, with the time of all and the steps of the longest.", "run_times": ["rough r²SCAN relaxations of a search, in our DFT code, 48 runs (168 to 171 atoms): 243 to 3,055 s each on 4 vCPUs (AMD EPYC, Intel Xeon).", "relaxations with a learned potential, and not DFT (171 atoms): 8 s on one shared H100.", "r²SCAN relaxation and single point, in our DFT code, 4 runs (168 to 171 atoms): 153 to 667 s each on 8 vCPUs (AMD EPYC, Intel Xeon).", "single points in HSE06, DD-PBE0, HISS, with the search for lower states, in our DFT code, 2 runs (171 atoms): 40 to 67 s each on one H100.", "HSE06 relaxation and single point, in our DFT code, 2 runs (171 atoms): 38 to 41 s each on one H100.", "r²SCAN force constants by finite differences, in our DFT code, 3 runs (168 to 171 atoms): 583 to 1,529 s each on 8 vCPUs (AMD EPYC, Intel Xeon).", "the molecule H₂O in each method, with its modes, in our DFT code (3 atoms): 463 s on 8 vCPUs (Intel Xeon).", "rough r²SCAN relaxations of a search, in our DFT code (168 atoms): 39 s on 8 vCPUs (AMD EPYC).", "single points in HSE06, DD-PBE0, HISS, with the search for lower states, in our DFT code (168 atoms): 58 s on one H200.", "HSE06 relaxation and single point, in our DFT code (168 atoms): 33 s on one H200.", "single points in r²SCAN, HSE06, DD-PBE0, HISS, with the search for lower states, in our DFT code (168 atoms): 122 s on one H200.", "single points in HSE06, with the search for lower states, in our DFT code (168 atoms): 47 s on one H200."]}